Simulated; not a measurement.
{"formula": "BaRh2P2", "space_group": "C2/c", "property": "plasma frequency and Fermi velocity", "method": {"name": "r²SCAN", "program": "The DFT code and BoltzTraP2 26.3.1", "known_error": "In our tests on 28 metals, its plasma frequencies missed the measured ones by 13% in the median and were mostly too high, most of all in the magnets Fe and FeSn, at 1.7 and 2.6 times the measured."}, "notes": ["BoltzTraP2 interpolated the bands from 306 irreducible k-points. The sums over the Fermi surface are at 300 K, without spin–orbit coupling. The plasma frequency is Drude's, unscreened. All electrons are taken to have one mean free path λ, which isn't calculated. Correlations that make electrons heavier are left out."], "caution": "The crystal's structure or ground state is in some doubt; see the notes after the results.", "structure": {"cell": {"a": 10.551, "b": 6.786, "c": 7.5, "beta": 132.21}, "sites": [["Ba", "4e", 0, 0.1098, 0.25], ["Rh", "8f", 0.1169, 0.3948, 0.7146], ["P", "8f", 0.1798, 0.3524, 0.0817]], "relaxed_in": "r²SCAN", "starting_structure": "a calculated one from the Open Quantum Materials Database"}, "values": {"plasma_frequency_eV": 2.34, "rms_fermi_velocity_1e5_m_per_s": 3.55, "resistivity_times_mean_free_path_1e-16_ohm_m2": 34.2, "lowest_plasma_frequency_eV": 1.95, "highest_plasma_frequency_eV": 2.75, "resistivity_times_mean_free_path_along_best_axis_1e-16_ohm_m2": 25.4, "resistivity_times_mean_free_path_along_worst_axis_1e-16_ohm_m2": 49.3}, "ground_state": {"method": "r²SCAN", "program": "dft", "energy_above_hull_meV_per_atom": 12, "magnetic_order": "none"}, "notes_on_the_results": {"notes": ["The plasma frequency is 2.75 eV along b, 2.23 at 5° from a and 1.95 at 5° from the normal to the ab plane, with a root mean square of 2.34. On their own k-mesh, these sums have 0.33 states per eV and atom at the Fermi level.", "The resistivity times λ is 25.4 × 10⁻¹⁶ Ω m² along b, 35.7 along a and 49.3 normal to the ab plane, with a harmonic mean of 34.2.", "The remaining notes are on the crystal's structure and ground state.", "The crystal lies 12 meV per atom above another structure of this formula, one from the Materials Project in space group I4/mmm."]}, "run_times": {"this_property": ["r²SCAN single point with band energies, 3 runs (10 atoms, 240 k-points): from 10 s (bands at 106 k-points) to 21 s (bands at 320 k-points) on 16 vCPUs (AMD EPYC), summing to 47 s.", "BoltzTraP2, band interpolation and Boltzmann transport, 2 runs (10 atoms): 3 s (4 bands, 106 irreducible k-points) and 3 s (5 bands, 306 irreducible k-points) on 4 vCPUs (AMD EPYC).", "Together these used 13 vCPU-minutes."]}}